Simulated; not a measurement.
{"formula": "BaVF7", "space_group": "P2_1/m", "property": "refractive index and optical absorption", "method": {"name": "r²SCAN by independent particles, moved to HSE06's gap, without excitons, local fields, phonons or spin–orbit coupling", "program": "dft", "known_error": "In our tests on 54 crystals with direct gaps over 1.2 eV, it missed the refractive index measured below the gap by 3% on average, while Abbe numbers were about a quarter too high, and absorption near the edge was often only half the measured."}, "notes": ["The onsets share the error of HSE06's gap. We have no test on such crystals, and in our tests on other compounds of early transition metals HSE06 was usually wider than the measured gap, mostly an edge of absorption, by 0.4 to 1.0 eV.", "The remaining notes are on the crystal's structure and ground state.", "The gap of a halide in r²SCAN is typically 25 to 35% too narrow, by our tests."], "structure": {"cell": {"a": 4.858, "b": 7.386, "c": 6.846, "beta": 94.19}, "sites": [["Ba", "2e", 0.0366, 0.25, 0.3138], ["V", "2e", 0.4503, 0.25, 0.7842], ["F", "2e", 0.1606, 0.25, 0.9338], ["F", "2e", 0.5684, 0.25, 0.5229], ["F", "2e", 0.6094, 0.25, 0.0417], ["F", "4f", 0.1988, 0.082, 0.6503], ["F", "4f", 0.342, 0.5512, 0.2097]], "relaxed_in": "r²SCAN", "starting_structure": "a guess, made by putting other elements into a known structure and scaling its cell"}, "values": {"refractive_index_at_long_wavelengths": 1.71, "electronic_permittivity": 2.93, "refractive_index_at_589_nm": 1.75, "refractive_index_at_589_nm_by_polarisation": {"along b": 1.74, "nearly perpendicular to the bc plane": 1.74, "at 4° from c": 1.76}, "birefringence_at_long_wavelengths": 0.017, "birefringence_at_589_nm": 0.018, "abbe_number": 29, "onset_of_direct_absorption_at_1_per_μm_eV": 4.42, "onset_above_band_gap_eV": 0.12, "onset_of_direct_absorption_at_10_per_μm_eV": 5.1, "direct_absorption_at_589_nm_per_μm": 0, "efficiency_of_an_ideal_solar_cell_0.5_μm_thick_by_direct_absorption_percent": 0.0}, "ground_state": {"method": "r²SCAN", "program": "dft", "energy_above_hull_meV_per_atom": 46, "magnetic_order": "none"}, "notes_on_the_results": {"notes": ["Every transition is moved up by 1.58 eV, which makes the least direct gap 4.35 eV, as in HSE06. The band gap in HSE06 is 4.30 eV, and without phonons nothing is absorbed between the two.", "The transition across r²SCAN's least direct gap, at Γ, is forbidden or nearly so: its Kane energy 2|p|²/m is under 0.01 eV. No transition at that point up to 3.0 eV higher has a mean Kane energy of 1 eV.", "Some polarisation reaches 1 per μm at 4.38 eV, and at 4.57 eV all of them do, a spread of 0.18 eV. The first polarisation lies along b and the last at 30° from a, 90° apart.", "Up to 11 eV, the mean ε₂, smoothed by 0.1 eV, has 7 peaks, of which the lowest in energy and the most prominent are 1.4 at 5.5 eV, 3.8 at 6.1 eV, 3.5 at 7.3 eV and 5.1 at 9.1 eV."]}, "run_times": {"this_property": ["HSE06 single point with band energies (18 atoms, 45 k-points, bands at 8 k-points): 22 s on 16 vCPUs (AMD EPYC).", "r²SCAN single point with independent-particle optics (18 atoms, 72 k-points, 36-point k-mesh for the optics, 146 bands, k·p interpolation between the k-points): 63 s on 4 vCPUs (AMD EPYC).", "r²SCAN single point with independent-particle optics (18 atoms, 72 k-points, 1 k-point for the optics, 49 empty bands): 25 s on 4 vCPUs (AMD EPYC).", "Together these used 12 vCPU-minutes."]}}